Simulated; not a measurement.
{"formula": "MoO3", "space_group": "P2_1/c", "property": "Seebeck coefficient against doping and temperature", "of": {"carriers": "holes"}, "method": {"name": "Boltzmann equation at a constant relaxation time, on HSE06's bands with spin–orbit coupling, as our own script fitted them to its levels and r²SCAN's", "program": "The DFT code and BoltzTraP2 26.3.1"}, "notes": ["BoltzTraP2 interpolated the bands from 587 k-points that symmetry leaves distinct, and misses further points near the edges by about 1 meV.", "Each mass is that of one parabolic band with as many holes and the same conductivity or Seebeck coefficient.", "The values without an axis are for grains of all orientations side by side. In so low a symmetry the axes are the conductivity's principal ones, which are found anew at each doping and temperature.", "While one sign of carrier conducts, the coefficient depends on how the relaxation time changes with energy, and not on its length. The second set of values has scattering in proportion to the density of states, which in doped crystals missed measurements by more, nearly always falling short, and sometimes had the wrong sign.", "Doping only moves the Fermi level in the static crystal's bands, which is crude at 10²¹ per cm³. Phonon drag and polarons are left out, and whether the crystal can be so doped or so heated isn't calculated.", "The remaining notes are on the crystal's structure and ground state.", "A crystal with this formula and space group has been made, but this one began from another, predicted structure, and needn't have the same arrangement of atoms.", "The gap in r²SCAN is typically 20 to 30% too narrow, by our tests."], "caution": "Some of these results are doubtful; see the notes after them.", "structure": {"cell": {"a": 5.53, "b": 5.484, "c": 7.183, "beta": 91.26}, "sites": [["Mo", "4e", 0.2437, 0.1665, 0.2411], ["O", "4e", 0.0238, 0.505, 0.2846], ["O", "4e", 0.2537, 0.1884, 0.5033], ["O", "4e", 0.4597, 0.5574, 0.7151]], "relaxed_in": "r²SCAN", "starting_structure": "a guess, made by putting other elements into another crystal's structure, and relaxing or resizing it with learned potentials"}, "values": {"net_doping_per_cm3": [1e+18, 1e+19, 1e+20, 1e+21], "seebeck_coefficient_microvolt_per_K": {"300 K": [751, 553, 356, 165], "600 K": [812, 614, 416, 217], "900 K": [843, 645, 446, 248]}, "seebeck_coefficient_with_scattering_by_density_of_states_microvolt_per_K": {"300 K": [670, 473, 288, 151], "600 K": [789, 591, 394, 205], "900 K": [827, 628, 430, 233]}, "seebeck_coefficient_by_axis_microvolt_per_K": {"best conducting": {"300 K": [740, 542, 357, 162], "600 K": [813, 615, 416, 218], "900 K": [847, 649, 450, 252]}, "second": {"300 K": [753, 555, 346, 158], "600 K": [809, 610, 412, 215], "900 K": [845, 647, 448, 251]}, "third": {"300 K": [766, 567, 370, 178], "600 K": [816, 618, 419, 217], "900 K": [835, 637, 438, 237]}}, "conductivity_over_relaxation_time_1e18_per_ohm_m_s": {"300 K": [0.011, 0.11, 1.1, 11], "600 K": [0.011, 0.11, 1.1, 11], "900 K": [0.011, 0.11, 1.1, 10]}, "conductivity_over_relaxation_time_by_axis_1e18_per_ohm_m_s": {"best conducting": {"300 K": [0.013, 0.13, 1.3, 13], "600 K": [0.012, 0.12, 1.2, 12], "900 K": [0.012, 0.12, 1.2, 12]}, "second": {"300 K": [0.013, 0.13, 1.3, 12], "600 K": [0.012, 0.12, 1.2, 12], "900 K": [0.011, 0.11, 1.1, 11]}, "third": {"300 K": [0.0081, 0.081, 0.82, 8.6], "600 K": [0.0088, 0.088, 0.88, 9.0], "900 K": [0.0084, 0.084, 0.84, 8.3]}}, "fermi_level_below_the_valence_band_top_eV": {"300 K": [-0.15, -0.09, -0.03, 0.05], "600 K": [-0.36, -0.24, -0.12, 0.01], "900 K": [-0.58, -0.4, -0.22, -0.03]}, "conductivity_mass_in_electron_masses": {"300 K": [2.5, 2.5, 2.5, 2.5], "600 K": [2.6, 2.6, 2.6, 2.6], "900 K": [2.7, 2.7, 2.7, 2.7]}, "seebeck_mass_in_electron_masses": {"300 K": [7.4, 7.4, 7.4, 7.0], "600 K": [5.9, 5.9, 5.9, 5.6], "900 K": [5.0, 5.0, 5.0, 4.8]}, "highest_power_factor_over_relaxation_time_1e10_W_per_m_K2_s": {"300 K": 30, "600 K": 52, "900 K": 64}, "doping_at_that_power_factor_per_cm3": {"300 K": 1e+21, "600 K": 1e+21, "900 K": 1e+21}, "seebeck_coefficient_at_that_power_factor_microvolt_per_K": {"300 K": 165, "600 K": 217, "900 K": 248}, "gap_of_these_bands_eV": 3.02}, "ground_state": {"method": "r²SCAN", "program": "dft", "energy_above_hull_meV_per_atom": 0, "magnetic_order": "none"}, "notes_on_the_results": {"notes": ["The bands are r²SCAN's, corrected by a fit to HSE06's own levels at 40 k-points. Near the edges the fit misses a point that is left out of it by about 1 meV, on average.", "The bands have a gap of 3.02 eV, against a gap of 2.13 eV in r²SCAN with spin–orbit coupling.", "Within 0.3 eV of their top, the valence bands have maxima at Γ (one valley), at the zone-boundary point k = (0.5, 0.5, 0) (one valley, shared by 2 bands, 0.03 eV lower) and at a point near k = (0.03, 0, 0.27) (2 valleys, 0.18 eV lower). Here k is in the reciprocal axes of the conventional cell. Valleys with a barrier of under 15 meV between them count as one.", "The highest power factor is sought among the dopings of 10¹⁷ to 10²¹ per cm³ that give the coefficient the carriers' own sign, and leave the Fermi level within 0.5 eV of the gap. At 300, 600 and 900 K it is still rising at one of those limits."], "on_the_method": {"known_error": "In our only tests with gaps over 1 eV in r²SCAN, on three oxides and TiCoSb, whose gaps reach 2.2 eV, it fell short of all 14 measured coefficients, typically by a third."}}, "run_times": {"this_property": ["r²SCAN+SOC single point with band energies, 9 runs (16 atoms, 48 k-points): from 10 s (bands at 10 k-points) to 34 s (bands at 97 k-points) on 16 vCPUs (AMD EPYC), summing to 3.9 min.", "Gaussian-process model of a hybrid's correction to the bands, 3 runs: 3 s each on 4 vCPUs (AMD EPYC), summing to 9 s.", "HSE06+SOC single point with band energies, 2 runs (16 atoms, 3×3×3 k-mesh, light settings): 2.7 min (bands at 18 k-points) and 2.8 min (bands at 12 k-points) on 16 vCPUs (AMD EPYC).", "BoltzTraP2, band interpolation and Boltzmann transport (16 atoms, 14 bands, 587 irreducible k-points): 6 s on 4 vCPUs (AMD EPYC).", "BoltzTraP2, band interpolation and search for valleys (16 atoms, 14 bands, 587 irreducible k-points): 3 s on 4 vCPUs (AMD EPYC).", "Together these used 2.5 vCPU-hours."]}}